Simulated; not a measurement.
{"formula": "Ca2Cu2Au", "space_group": "C2/m", "property": "relaxed structure and formation energy", "method": {"name": "r²SCAN", "program": "dft", "known_error": "On alloys and other crystals with few anions or none in our tests, it missed measured formation enthalpies by 0.05 eV per atom and volumes by 1.5% on average. Its competing phases and elements may have used any of our builds. Put on one zero, their energies agreed within 0.13 meV per atom in nine of ten, but about one magnetic run in fifty ended in another state."}, "notes": ["A learned potential took the relaxation's first steps, and DFT finished it. No distortion of lower symmetry was looked for, except any that an order of spins or orbitals brings, so the crystal may be unstable against one.", "The values with spin–orbit coupling rest on a further run, with no atom moved. All the others leave it out.", "The hull is built from a list of measured and predicted phases of these elements, in the same method. Most of those were relaxed by a learned potential and then loosely by DFT, which in a few left the potential's cell as it was.", "In our tests the cohesive energies of 22 transition metals missed by 0.4 eV per atom on average, and a compound carries its elements' errors in proportion.", "The states at the Fermi level are averaged over about 0.1 eV.", "A label such as Ca1 counts that element's sites, in the structure's order.", "The formation energy is relative to fcc Ca, fcc Cu and fcc Au.", "Our list of phases has no other structure of this formula, so none was compared."], "values": {"formation_energy_eV_per_atom": -0.35, "energy_above_hull_meV_per_atom": 82, "cohesive_energy_eV_per_atom": 3.43, "band_gap_eV": 0.0, "states_at_fermi_level_per_eV_per_atom": 0.42, "unenhanced_sommerfeld_coefficient_mJ_per_K2_per_mol_of_atoms": 0.99, "density_g_per_cm3": 6.2, "volume_Å3_per_atom": 21.65, "magnetic_order": "none", "formation_energy_with_spin_orbit_eV_per_atom": -0.356, "band_gap_with_spin_orbit_eV": 0.0, "states_at_fermi_level_with_spin_orbit_per_eV_per_atom": 0.42, "dimensions_of_bonding": 3, "is_polar": false, "nearest_neighbours_Å": {"Cu–Cu": 2.39, "Cu–Au": 2.59, "Ca–Cu": 2.97}, "neighbours": {"Ca1": "7 Cu at 2.97 to 3.32 Å, 4 Au (2 at 3.05, 1 at 3.09 and 1 at 3.26 Å) and 4 Ca (1 at 3.62, 1 at 3.65 and 2 at 3.80 Å)", "Ca2": "6 Cu at 3.04 to 3.16 Å, 2 Au at 3.15 Å and 6 Ca at 3.65 to 3.83 Å", "Cu1": "1 Cu at 2.45 Å, 3 Au (2 at 2.59 and 1 at 2.86 Å) and 6 Ca at 2.97 to 3.32 Å", "Cu2": "1 Cu at 2.39 Å, 1 Au at 2.60 Å (Cu–Cu–Au 117°) and 7 Ca at 3.04 to 3.22 Å", "Au": "4 Cu (2 at 2.59, 1 at 2.60 and 1 at 2.86 Å) and 6 Ca at 3.05 to 3.26 Å"}, "shortest_distances_of_other_pairs_Å": {"Au–Au": 3.87}, "lowest_mixture_of_other_formulas": [{"formula": "CaCu5", "space_group": "P6/mmm", "share_of_atoms": 0.48, "formation_energy_eV_per_atom": -0.115, "structure_is_from": "the Materials Project"}, {"formula": "Ca5Au3", "space_group": "I4/mcm", "share_of_atoms": 0.32, "formation_energy_eV_per_atom": -0.71, "structure_is_from": "the Materials Project"}, {"formula": "Ca3Au2", "space_group": "R-3", "share_of_atoms": 0.2, "formation_energy_eV_per_atom": -0.747, "structure_is_by_analogy": true}], "energy_above_that_mixture_meV_per_atom": 82}, "structure": {"cell": {"a": 10.484, "b": 4.326, "c": 10.715, "beta": 117.02}, "sites": [["Ca", "4i", 0.0182, 0, 0.3398], ["Ca", "4i", 0.197, 0, 0.1165], ["Cu", "4i", 0.3692, 0, 0.4472], ["Cu", "4i", 0.4887, 0, 0.1061], ["Au", "4i", 0.2761, 0, 0.6596]], "relaxed_in": "r²SCAN", "before_relaxation": {"source": "a calculated one from the Alexandria database", "space_group": "C2/m", "cell": {"a": 10.659, "b": 4.331, "c": 10.834, "beta": 117.14}, "sites": [["Ca", "4i", 0.0173, 0, 0.3394], ["Ca", "4i", 0.1952, 0, 0.1153], ["Cu", "4i", 0.37, 0, 0.4464], ["Cu", "4i", 0.4845, 0, 0.1055], ["Au", "4i", 0.2774, 0, 0.6611]]}}, "notes_on_the_results": {"notes": ["No lower state came from starting with parallel spins."]}, "run_times": {"relaxation_and_ground_state": ["The learned potential PET-MAD, first guess at the structure, which DFT may not use (10 atoms): 11 s on 4 vCPUs (AMD EPYC).", "r²SCAN single point, 2 runs (10 atoms): 28 s (192 k-points, light settings) and 32 s (48 k-points, spin-polarised) on 4 vCPUs (Intel Xeon).", "r²SCAN single point, 3 runs (10 atoms): from 12 s to 13 s (both of those: 192 k-points, spin-polarised, light settings) on 16 vCPUs, summing to 38 s.", "r²SCAN relaxation, 2 runs (10 atoms, 4 steps): 12 s (200 k-points) and 22 s (480 k-points) on 16 vCPUs (AMD EPYC).", "r²SCAN single point with band energies (10 atoms, 240 k-points, bands at 283 k-points): 20 s on 16 vCPUs (AMD EPYC).", "r²SCAN single point with density of states (10 atoms, 100 k-points, 800-point k-mesh for the density of states): 18 s on 16 vCPUs (AMD EPYC).", "r²SCAN+SOC single point with density of states (10 atoms, 100 k-points, 800-point k-mesh for the density of states): 54 s on 16 vCPUs (AMD EPYC).", "Together these used 48 vCPU-minutes."]}}